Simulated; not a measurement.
{"formula": "Na2PdNpO6", "space_group": "R-3", "property": "band gap", "method": {"name": "HSE06, without phonons or spin–orbit coupling", "program": "dft", "known_error": "We have no test on such magnets, and in our tests on four magnetic dioxides of actinides HSE06 missed the measured gap by 0.3 eV on average."}, "notes": ["Whether the gap is direct is judged in the zone of the magnetic cell, which is twice as large as the crystal's primitive cell and folds its bands.", "Spin–orbit coupling, which is left out, splits a partly filled f shell, and may change this gap markedly.", "The remaining notes are on the crystal's structure and ground state.", "A partly filled 5f shell has several states in r²SCAN, and a calculation can end in one that is up to 0.1 eV per atom above the lowest, with another gap and another ranking of the magnetic orders.", "The ground state's moments on neptunium are the spins alone, without the orbital moments that spin–orbit coupling brings. The real moments on neptunium, and their order, may be quite different, or they may vanish.", "r²SCAN puts the filled 5f levels of neptunium too high and the empty ones too low, so the real gap may be much wider than r²SCAN's, as it was by 1.5 to 2 eV in our tests of three dioxides.", "r²SCAN can choose the wrong magnetic order, or give one to a crystal that really has none."], "values": {"band_gap_eV": 2.63, "gap_type": "direct", "least_direct_gap_eV": 2.63, "band_gap_with_spin_orbit_eV": null}, "structure": {"cell": {"a": 5.57, "c": 13.642}, "sites": [["Na", "6c", 0, 0, 0.25], ["Pd", "3a", 0, 0, 0], ["Np", "3b", 0, 0, 0.5], ["O", "18f", 0.0042, 0.4247, 0.7486]], "relaxed_in": "r²SCAN", "starting_structure": "a calculated one from the Alexandria database"}, "ground_state": {"method": "r²SCAN", "program": "dft", "energy_above_hull_meV_per_atom": 45, "band_gap_eV": 1.31, "band_gap_with_spin_orbit_eV": 1.23, "magnetic_order": "antiferromagnetic"}, "notes_on_the_results": {"notes": ["HSE06 with spin–orbit coupling isn't set up here for magnets. The change that the coupling makes in r²SCAN would leave a gap of 2.55 eV, but what it does to this partly filled shell there needn't hold in HSE06."]}, "run_times": {"this_property": ["HSE06 single point with band energies, 2 runs (20 atoms, 32 k-points, bands at 4 k-points, spin-polarised): 4.0 to 6.8 min each on 16 vCPUs.", "PBEsol+U single point, 2 runs (20 atoms, 12 k-points, spin-polarised): 27 to 28 s each on 4 vCPUs (Intel Xeon).", "PBEsol+U search for the lowest filling of the orbitals (20 atoms, 12 k-points, spin-polarised, light settings): 19 s on 4 vCPUs (Intel Xeon).", "Together these used 3.0 vCPU-hours."]}}